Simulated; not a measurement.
{"formula": "Fe3Al", "space_group": "Fm-3m", "property": "relaxed structure and formation energy", "method": {"name": "r²SCAN", "program": "dft", "known_error": "On magnetic metals in our tests, it missed measured formation enthalpies by 0.08 eV per atom and volumes by 2% on average."}, "notes": ["A learned potential took the relaxation's first steps, and DFT finished it. No distortion of lower symmetry was looked for, except any that an order of spins or orbitals brings, so the crystal may be unstable against one.", "The hull is built from a list of measured and predicted phases of these elements, in the same method. Most of those were relaxed by a learned potential and then loosely by DFT, which in a few left the potential's cell as it was.", "In our tests the cohesive energies of 22 transition metals missed by 0.4 eV per atom on average, and a compound carries its elements' errors in proportion.", "The states at the Fermi level are averaged over about 0.1 eV.", "A label such as Fe1 counts that element's sites, in the structure's order.", "The formation energy is relative to ferromagnetic bcc Fe and fcc Al.", "A real form can lie above another if it is made at high pressure or temperature. DFT can also misrank two forms, as r²SCAN puts rutile above anatase, and hcp Co above bcc.", "r²SCAN puts the magnetic metals Cr, Fe and Co too low in energy beside many of their compounds, so one that has been made can seem unstable, most of all where that element is among its competing phases. In our tests, the formation energies of CoSb, Co₂P, Zr₂Co, HfCo₂, FeGe, FeSi and Cr₃Si lay about 0.1 to 0.2 eV per atom above measured ones, but those of Pt's alloys with Cr or Fe (CrPt₃, FePt, FePt₃ and Fe₃Pt) lay about as far below.", "r²SCAN can give a metal moments that are too large, or that the real one lacks, and can choose the wrong order."], "values": {"formation_energy_eV_per_atom": -0.142, "energy_above_hull_meV_per_atom": 41, "cohesive_energy_eV_per_atom": 4.54, "band_gap_eV": 0.0, "states_at_fermi_level_per_eV_per_atom": 1.13, "unenhanced_sommerfeld_coefficient_mJ_per_K2_per_mol_of_atoms": 2.66, "density_g_per_cm3": 6.67, "volume_Å3_per_atom": 12.1, "magnetic_order": "ferromagnetic", "kind_of_order_is_decided_in_this_method": true, "net_moment_μB_per_formula_unit": 7.43, "dimensions_of_bonding": 3, "is_polar": false, "nearest_neighbours_Å": {"Fe–Al": 2.5, "Fe–Fe": 2.5}, "neighbours": {"Fe1": "8 Fe at 2.50 Å and 6 Al at 2.89 Å", "Fe2": "10 Fe (4 at 2.50 and 6 at 2.89 Å) and 4 Al at 2.50 Å", "Al": "14 Fe (8 at 2.50 and 6 at 2.89 Å)"}, "lowest_mixture_of_other_formulas": [{"formula": "Fe2Al", "space_group": "P-3m1", "share_of_atoms": 0.5, "formation_energy_eV_per_atom": -0.227, "structure_is_from": "Alexandria"}, {"formula": "Fe5Al", "space_group": "C2/m", "share_of_atoms": 0.5, "formation_energy_eV_per_atom": -0.138, "structure_is_by_analogy": true}], "energy_above_that_mixture_meV_per_atom": 41}, "measured": ["The measured magnetic order is ferromagnetic, by magnetisation measurements, on an arc-melted bulk alloy (Dash et al., Physical Chemistry Chemical Physics, 2019).", "The measured ordered moment of its Fe atoms is 2.18 μB, the larger of two Fe sites' moments (quoted by Bansil et al., arXiv:cond-mat/9910249, 1999).", "The measured positron lifetime in the perfect crystal is 112 ps, in slightly iron-rich Fe₇₆.₃Al₂₃.₇, at 20 °C (Schaefer et al., Physical Review B, 1990).", "The measured bulk modulus is 147 GPa, extrapolated to 0 K, from the speed of sound (quoted by Šesták et al., Nanomaterials, 2018).", "The measured elastic constants are C₁₁ = 179 GPa, C₁₂ = 131 GPa and C₄₄ = 138 GPa, extrapolated to 0 K, from the speed of sound (quoted by Šesták et al., Nanomaterials, 2018). In a magnet, the spins and their domains can soften a measured modulus.", "A real order can be non-collinear, or repeat over a longer distance than any of the few arrangements that are calculated.", "An ordered moment that is measured by neutrons includes the orbital part, and in an antiferromagnet is lowered by zero-point fluctuations of the spins, while a calculated one is the spin within a sphere.", "Measured: band gap 0 eV (metallic, no gap).", "Measured: density 6.72 g/cm³ (DO3, listed for Cr-containing Fe3Al (about 5% Cr, minor Mo, Nb, Zr, B)).", "Measured: density 6.7 g/cm³.", "Measured: density 6720 kg/m³, or 6.72 g/cm³ (DO3, nominal Fe3Al, alloy listed with about 2.5 wt% Cr and 1 wt% Nb).", "Measured: formation enthalpy -78 kJ/mol (assessed experimental data).", "Measured: formation enthalpy -78 kJ/mol, or -0.202 eV/atom (assessed experimental data).", "Measured: saturation moment per atom 1.3 μB."], "structure": {"cell": {"a": 5.785}, "sites": [["Fe", "4a", 0, 0, 0], ["Fe", "8c", 0.25, 0.25, 0.25], ["Al", "4b", 0.5, 0.5, 0.5]], "relaxed_in": "r²SCAN", "before_relaxation": {"source": "a calculated one from the Materials Project", "space_group": "Fm-3m", "cell": {"a": 5.774}, "sites": [["Fe", "4a", 0, 0, 0], ["Fe", "8c", 0.25, 0.25, 0.25], ["Al", "4b", 0.5, 0.5, 0.5]]}}, "notes_on_the_results": {"notes": ["Another structure of this formula, one from the Materials Project in space group Pm-3m, lies 34 meV per atom below the crystal. That structure has a formation energy of −0.175 eV per atom and 12.1 Å³ per atom, and is listed with 4 atoms in its primitive cell. On its own mesh of k-points, that structure's gap is zero in r²SCAN (a full calculation may find another magnetic order).", "The relaxed crystal is itself among the listed phases, one from the Materials Project, and the Materials Project or the COD lists a sample in its space group."]}, "run_times": {"relaxation_and_ground_state": ["r²SCAN single point, 11 runs: from 3 s (4 atoms, 6×6×6 k-mesh, spin-polarised) to 3.2 min (16 atoms, 256 k-points, spin-polarised, light settings) on 4 vCPUs (AMD EPYC), summing to 5.3 min.", "r²SCAN single point (16 atoms, 480 k-points, spin-polarised): 11 s on one H100 GPU.", "r²SCAN relaxation (4 atoms, 9×9×9 k-mesh, spin-polarised, 8 steps): 41 s on 4 vCPUs (AMD EPYC).", "r²SCAN relaxation, 4 runs (spin-polarised): from 39 s (8 atoms, 500 k-points, 6 steps) to 7.7 min (16 atoms, 210 k-points, 13 steps) on 16 vCPUs, summing to 11 min.", "r²SCAN relaxation (16 atoms, 200 k-points, spin-polarised, 4 steps): 13 s on one H100 GPU.", "r²SCAN single point with band energies (4 atoms, 16×16×16 k-mesh, bands at 145 k-points, spin-polarised): 21 s on 4 vCPUs (AMD EPYC).", "Together these used 3.3 vCPU-hours and 24 s of an H100."]}}